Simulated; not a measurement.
{"formula": "SrCaSn2O6", "space_group": "Pmc2_1", "property": "large polarons", "method": {"name": "r²SCAN, by Fröhlich's model and Feynman's solution of it, from the band masses, the Born charges and the vibrations at Γ", "program": "dft", "known_error": "In our tests on six simple semiconductors and halides, the electrons' coupling lay within 20% of the value that follows from measurements in five (listed by Devreese, arXiv:cond-mat/0004497) and was half of it in CuCl (whose measured phonon we took from memory), and holes, edges of d or f bands and compounds of Pb, Bi or Po weren't tested."}, "notes": ["Spin–orbit coupling is left out. Where an edge is made of the levels of Sn, other than s levels, it can change that carrier's mass severalfold, and the other values change with the mass.", "Masses are in electron masses, at the polar phonons' energy from each band edge, and α is the Fröhlich coupling. The model leaves out short-range forces, which can trap a carrier whatever its α.", "Here k is in the reciprocal vectors of the cell that is given.", "The remaining notes are on the crystal's structure and ground state.", "The gap in r²SCAN is typically 20 to 30% too narrow, by our tests."], "structure": {"cell": {"a": 8.005, "b": 5.616, "c": 5.712}, "sites": [["Sr", "2a", 0, 0.239, 0], ["Ca", "2b", 0.5, 0.2577, 0.0863], ["Sn", "4c", 0.2545, 0.2491, 0.5389], ["O", "2a", 0, 0.324, 0.5545], ["O", "2b", 0.5, 0.1536, 0.5022], ["O", "4c", 0.2125, 0.0443, 0.2457], ["O", "4c", 0.3022, 0.4547, 0.8321]], "relaxed_in": "r²SCAN", "starting_structure": "a calculated one from the Open Quantum Materials Database"}, "values": {"electron_frohlich_coupling": 1.8, "electron_polaron_binding_meV": 115, "electron_polaron_mass_m_e": 0.56, "hole_frohlich_coupling": 4.56, "hole_polaron_binding_meV": 304, "hole_polaron_mass_m_e": 8.2, "mean_longitudinal_polar_phonon_meV": 62}, "ground_state": {"method": "r²SCAN", "program": "dft", "energy_above_hull_meV_per_atom": 11, "magnetic_order": "none"}, "notes_on_the_results": {"notes": ["ε∞ is 3.97 and ε₀ is 16.0, and 1/ε∞ − 1/ε₀, as a mean over directions, is 0.189. The longitudinal polar modes that screen most lie between 34 and 91 meV.", "Electrons, at Γ: the conductivity mass is 0.40, and α uses ⟨√m⟩² = 0.40. Summed over the polar modes, α is 1.80, and with a mean phonon of 62 meV the length √(ħ/2mω) is 12.4 Å. The polaron is bound by 115 meV, and its mass is 0.56.", "Holes, at the zone-boundary point k = (0, 0.5, 0.5): the conductivity mass is 2.5, and α uses ⟨√m⟩² = 2.6, over 2 bands. Summed over the polar modes, α is 4.56, and with a mean phonon of 62 meV the length √(ħ/2mω) is 4.9 Å. The polaron is bound by 304 meV, and its mass is 8.2. The bands' mixing, which is left out, would make the polaron heavier. So heavy a carrier, with so short a length, may really be a small polaron, which this model doesn't describe. Another valley at Γ, 0.11 eV further from the gap, is left out."]}, "run_times": {"this_property": ["r²SCAN DFPT Γ-point phonons, permittivity and Born charges with their ground state (20 atoms, 36 k-points, further k-points of its own for the field's response): 33 s on 16 vCPUs (AMD EPYC).", "r²SCAN single point with band energies, 2 runs (20 atoms, 36 k-points, bands at 56 k-points): 10 to 14 s each on 16 vCPUs.", "r²SCAN single point with band energies, 2 runs (20 atoms, 36 k-points, bands at 4 k-points): 7 to 9 s each on 4 vCPUs (AMD EPYC).", "Together these used 16 vCPU-minutes."]}}